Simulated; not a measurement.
{"fragment": "O", "formula": "O", "covered_by": "O*, 14 in the cell, or 13.8 a nm²", "face": "Ru(0001)", "about": "Part of a network of reactions for the thermal atomic layer deposition of Ru on itself. The slab was cut from the crystal at rev-vdW-DF2's lattice (a = 2.711, c = 4.276 Å), and is 6.4 Å thick, with its lowest 50% of atoms held. In rev-vdW-DF2's tests of this slab with Cl, CO and an adatom, a finer k-mesh than the energies' moved an energy of adsorption by up to 0.01 eV (0.5%), a wider cell (where the site was the same) by 0.01 eV (0.6%), and more held layers by 0.07 eV (3.3%), where the percentages are of those energies' mean size.", "method": "Plane-wave PAW DFT in our DFT code. rev-vdW-DF2 made the structures and vibrations, from starts that learned potentials proposed, and r²SCAN+rVV10, optB88-vdW and RPBE are single points on those structures. optB88-vdW is close kin to rev-vdW-DF2, so their agreement shows little. RPBE has no dispersion, so it binds large fragments too weakly, to the slab and to each other. A star marks what is adsorbed. Energies are electronic, with no zero-point energy unless they say so. PET-MAD ran with D3 dispersion. The slab is Ru64, with its lowest 32 atoms held, in a cell of 1.02 nm² by 20 Å, with a dipole correction. Its k-mesh is 2×2 shifted for structures and 3×3 shifted for energies, which are extrapolated from a Gaussian smearing of 0.2 eV. Each energy had a search for lower electronic states. rev-vdW-DF2's also tested for a magnet, and the other methods have spin only where it found one. In a bond or a structure the slab's atoms are marked (s) and the layer's (l), and z is from the slab's highest atom under the layer alone. Atoms count as bonded within 1.22 times the sum of their covalent radii plus 0.1 Å, and hollows of different stacking aren't told apart. Wavenumbers are with the slab held still, so by the reduced mass the stretch of a bond to one of its atoms is too low, by up to about half where that atom is much the lighter. The layer is held still too, so the stretch of a heavy atom's bond to one of its light atoms can be several times too low. The layer's copies are spectators, and whatever the equation names is added to them. Every structure has that same count, which stay whole on the slab but are arranged anew, and its energy is taken against the layer alone, as its own search arranged it, which needn't be the lowest way. What is added can squeeze the spectators into the rest of a small cell, which can cost more than on a wide face at this coverage. Only a metal atom that is added, bare or in a complex, may bond to spectators, and not if one of its ligands is their like. Any other bond to one counts as another species, and so as another step. Whether such a layer would form, or last at a process's temperature, isn't tested here.", "the_layer_alone_in_rev-vdW-DF2": {"copies_by_their_bonds": {"O to 3 Ru": 14}}, "known_errors": ["Against 9 binding energies of H, O and small molecules on Ru, Rh and Ir, derived from measurements, the mean absolute error was 0.33 eV (29% of the mean size) in rev-vdW-DF2, 0.49 (43%) in r²SCAN+rVV10, 0.33 (29%) in optB88-vdW and 0.29 (25%) in RPBE. In rev-vdW-DF2, all of them were too strong. RPBE's error is mostly that of NH₃ and two alkanes, which it binds too weakly or not at all. In rev-vdW-DF2, 7 differences between them of over 0.2 eV (0.61 on average) were 25% off, and 100% had the right sign. So rev-vdW-DF2 missed our pass mark (0.2 eV and 25%, with differences under 50% off and 85% right in sign). Trends between faces are barely tested. No measured case had a halogen, a precursor or a large ligand, or was on Mo or a compound.", "That check is of clean faces. Among spectators only two values were checked, water's binding among O on Ru and CO's barrier to burning among O on Rh (with 0.44 of a layer, against the measured 0.5), and the mean absolute error was 0.18 eV (20% of the mean size) in rev-vdW-DF2, 0.33 (37%) in r²SCAN+rVV10, 0.18 (21%) in optB88-vdW and 0.27 (30%) in RPBE. These are too few for a pass.", "A lower arrangement may exist. A fragment that is no step's reactant has seldom had such a start.", "Of 161 random states and tops on covered faces, a search twice as long from another seed found one lower by over 0.1 eV for 29 (18%), by 1.12 eV at most, and only a higher one for 25. It found one for 1 of the 2 that had none.", "In 14 random cases with no spin in the narrower cells, VASP's r²SCAN+rVV10 gave the saddles' heights over their two ends within 0.008 eV of this program's on average (1.0% of their mean size), and 0.04 eV at worst."], "search": "The learned potential PET-MAD relaxed 56 starts, and then 32 changes to the lowest. Another learned potential relaxed the lowest again. DFT relaxed 1 of the proposed structures.", "reaction": "H2O(g) → O* + H2(g)", "its_energy_eV": {"covered": {"rev-vdW-DF2": 1.11, "r²SCAN+rVV10": 0.98, "optB88-vdW": 1.08, "RPBE": 1.73, "range": "0.75 eV, 61% of their mean size (0.13 eV without RPBE)", "signs": "agree"}, "clean": {"rev-vdW-DF2": -0.63, "r²SCAN+rVV10": -0.72, "optB88-vdW": -0.68, "RPBE": -0.18}}, "rise_from_the_clean_face_eV": {"rev-vdW-DF2": 1.74, "r²SCAN+rVV10": 1.7, "optB88-vdW": 1.77, "RPBE": 1.91, "range": "0.21 eV, 12% of their mean size (0.07 eV without RPBE)", "signs": "agree"}, "in_rev-vdW-DF2": {"bonded": "O to 3 Ru", "bonded_on_the_clean_face": "O to 3 Ru", "bonds_to_the_slab_Å": {"O1–Ru(s)": [1.97, 1.97, 1.98]}, "bader_charge_e": -0.73, "work_function_eV": {"the_layer_alone": 6.62, "with_it": 6.59}, "wavenumbers_cm-1": "490 493 553", "to_the_nearest_spectators_Å": ["O1–O(l) 2.72", "O1–O(l) 2.72", "O1–O(l) 2.72"], "structure_Å": "O1 0.00 0.00 1.20; Ru(s) -1.36 -0.79 0.00; Ru(s) 1.36 -0.78 0.00; Ru(s) 0.00 1.57 0.00; O(l) -1.36 -2.36 1.20; O(l) -2.72 0.00 1.20; O(l) -1.36 2.36 1.21"}, "run_times": ["a search for a fragment's layers with the learned potential PET-MAD (82 atoms): 707 s on 16 vCPUs (AMD EPYC).", "anneals by molecular dynamics, and relaxations with a learned potential, and not DFT (78 atoms): 85 s on one shared H100.", "relaxations with a learned potential, and not DFT, 2 runs (78 to 79 atoms): 1 s each on one shared H100.", "rev-vdW-DF2 relaxation of a slab in our DFT code, 4 runs (78 to 79 atoms): 42 to 104 s each on 16 vCPUs (AMD EPYC, Intel Xeon).", "rev-vdW-DF2 single point on a slab in our DFT code, with a search for lower electronic states, 4 runs (78 to 79 atoms): 21 to 661 s each on 16 vCPUs (AMD EPYC, Intel Xeon).", "a search for a fragment's poses with the learned potential PET-MAD (65 atoms): 27 s on 16 vCPUs (AMD EPYC).", "a search for a fragment's poses among spectators with the learned potential PET-MAD (79 atoms): 201 s on 16 vCPUs (AMD EPYC).", "r²SCAN+rVV10 single point on a slab in our DFT code, with a search for lower electronic states, 2 runs (78 to 79 atoms): 145 to 262 s each on 16 vCPUs (AMD EPYC).", "optB88-vdW single point on a slab in our DFT code, with a search for lower electronic states, 2 runs (78 to 79 atoms): 37 to 40 s each on 16 vCPUs (AMD EPYC).", "RPBE single point on a slab in our DFT code, with a search for lower electronic states, 2 runs (78 to 79 atoms): 27 to 28 s each on 16 vCPUs (AMD EPYC).", "rev-vdW-DF2 force constants of an adsorbate by finite differences in our DFT code (79 atoms): 80 s on 16 vCPUs (AMD EPYC)."]}